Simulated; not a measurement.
{"formula": "P", "space_group": "Cmce", "property": "point defect", "of": {"defect": "interstitial H"}, "method": {"name": "HSE06 supercell at one k-point, with the atoms relaxed from where r²SCAN+rVV10 left them after a search in PBEsol, and corrected for its size, with r²SCAN+rVV10's changes of energy in a larger supercell of 96 atoms", "program": "VASP 6.6.1, with our DFT code for the band gap and the permittivities, our DFT code for the step to the valence-band top and the gap's change on relaxing, and pydefect 0.10.1 for the correction", "known_error": "This sort of defect wasn't checked systematically, but donors' levels deeper than 0.1 eV were 0.3 eV from measured ones on average, and anion vacancies' 0.5 eV; those tests had no larger supercell, no relaxation in the hybrid and no host whose gap r²SCAN closes. Any check of this hybrid's levels against measurement, here or in the notes, used r²SCAN's step from the supercell's highest filled level to the valence-band top. None was repeated with the hybrid's own step, which is used here. That step is calculated in our DFT code, and is taken to be the same in VASP."}, "notes": ["Only the nearest neighbours are listed, so longer bonds may be left out."], "caution": "The crystal's structure or ground state is in some doubt; see the notes after the results.", "structure": {"cell": {"a": 3.302, "b": 10.695, "c": 4.467}, "sites": [["P", "8f", 0, 0.0991, 0.0851]], "relaxed_in": "r²SCAN+rVV10", "starting_structure": "a measured one from the Crystallography Open Database"}, "values": {"host_band_gap_eV": 0.53, "stable_charges": [1, -1], "further_charges_may_be_stable": true, "transition_levels": [{"charges": "+1/-1", "above_valence_band_eV": 0.39, "below_conduction_band_eV": 0.14}]}, "ground_state": {"method": "r²SCAN+rVV10", "program": "our DFT code", "energy_above_hull_meV_per_atom": 0, "magnetic_order": "none"}, "notes_on_the_results": {"notes": ["Charges from +1 to −1 were calculated, in a supercell of 48 atoms whose images lie 9.9 Å apart. There, at one mean-value k-point, away from Γ, VASP relaxed twelve defect structures with PBEsol, and then, with r²SCAN+rVV10, the best at each charge that the defect held. A relaxation stops, often at its first step in the second functional, once it is predicted to gain under 4 meV more in the first or 8 meV in the second, and that gain is counted. One that runs out of steps may have up to 50 meV left. The size correction (after Kumagai and Oba) uses a static permittivity of 7.0 to 13.4 by axis, from our DFT code's perturbation theory with r²SCAN. That functional gives this crystal next to no gap, so the permittivity is a rough one, from a coarse k-mesh that avoids the points of high symmetry, and with the response to a field in HSE06.", "VASP then relaxed the perfect cell and three of the defect's structures in HSE06, on the same lattice but without dispersion forces. The perfect cell's atoms moved by up to 0.01 Å, which gained 0.04 eV, and the defect's structures were given the same moves beforehand. The valence-band top is the perfect cell's highest level, moved by HSE06's own step from its k-point to the true top. The gap of 0.53 eV is HSE06's by our DFT code on r²SCAN's structure, plus the 0.13 eV by which relaxing widened it in the crystal's own cell. The step from the perfect cell's highest filled level to the valence-band top is 0.75 eV, by two HSE06 runs in our DFT code: the relaxed perfect supercell at its one k-point, and the crystal's own cell on a k-mesh, with its atoms given that part of the supercell's moves which keeps the crystal's symmetry. Having only one k-point shifts that level, usually downwards through the exact exchange, and counting the step from it cancels that error.", "With r²SCAN+rVV10, VASP also relaxed the states that are stable or nearly so in a larger supercell, of 96 atoms whose images lie 13.3 Å apart, and corrected them likewise. That changed their energies by −0.01 eV at +1, −0.08 eV at 0 and +0.07 eV at −1. HSE06 wasn't run in that cell, and its energies at those charges are given the same changes.", "As the Fermi level rises through the gap, the defect's charge goes from +1 to −1. (+1/−1) lies 0.39 eV above the valence-band top and 0.14 eV below the conduction-band bottom. It takes more than one electron at once, but there the charge 0 lies 0.02 eV higher, so near that a negative U isn't shown.", "Counting from the valence-band top, the study from r²SCAN+rVV10's energies, in HSE06's gap of 0.40 eV on r²SCAN's structure, has (+1/0) at 0.28 eV.", "At a charge of +1, it has 1 P at 1.41 Å. At a charge of −1, it has 1 P at 1.46 Å.", "The defect's own relaxation in HSE06 gained 0.01 eV at +1, 0.01 eV at 0 and 0.01 eV at −1.", "From H₂ gas at 1000 K and 1 bar, whatever else that would form, H⁺ costs 1.46 eV with the Fermi level at the valence-band top.", "The following capture's numbers are only for information, and aren't settled, since one of its two states isn't counted as stable. At a charge of −1 the defect can capture a hole from the valence-band top, which frees 0.37 eV. The atoms then move, and give 0.44 eV to phonons, which is more than that, so it gives off no light. By the forces that set off that motion, the phonons' mean energy is 34 meV, and so the Huang–Rhys factor is 13. The two states' parabolas cross 0.00 eV up, which is the classical barrier to capture without light. Any error in HSE06's gap passes into these energies. This capture is at the level (0/−1), 0.37 eV above the valence-band top and 0.16 eV below the conduction-band bottom. That isn't among the levels above, since the state at a charge of 0 misses being stable by 0.02 eV where it comes nearest. In that state, with one unpaired electron and 38% of the atoms' spin on one P, it has 1 P at 1.43 Å.", "The remaining notes are on the crystal's structure and ground state.", "The ground state's bands, in r²SCAN+rVV10, touch or overlap only slightly, and that functional can close a real gap."]}, "run_times": {"this_property": ["Our DFT code, r²SCAN single point, 2 runs (4 atoms): 2 s (144 k-points) and 6 s (2,646 k-points) on 4 vCPUs (AMD EPYC).", "Our DFT code, r²SCAN single point with band energies, 3 runs (4 atoms): from 3 s (576 k-points, bands at 4 k-points) to 6 s (576 k-points, bands at 429 k-points) on 4 vCPUs (AMD EPYC), summing to 12 s.", "Our DFT code, r²SCAN single point with band energies (4 atoms, 576 k-points, bands at 1,475 k-points): 5 s on 16 vCPUs (AMD EPYC).", "Our DFT code, HSE06 single point with band energies, 2 runs (4 atoms, 300 k-points): 18 s (bands at 2 k-points) and 21 s (bands at 4 k-points) on 16 vCPUs (AMD EPYC).", "Our DFT code, r²SCAN DFPT permittivity and Born charges with their ground state, stopped by an error (4 atoms, 135 k-points): 3 s on 16 vCPUs (AMD EPYC).", "Our DFT code, HSE06 DFPT permittivity and Born charges with their ground state (4 atoms, 135 k-points): 2.9 min on 16 vCPUs (AMD EPYC).", "Our DFT code, r²SCAN DFPT Γ-point phonons with their ground state (4 atoms, 135 k-points): 45 s on 4 vCPUs (AMD EPYC).", "pydefect, finite-size charge corrections, 17 runs: 2 to 7 s each on 4 vCPUs, summing to 42 s.", "Our DFT code, HSE06 single point of the perfect supercell for the step to the valence-band top (48 atoms, 1 k-point): 11 s on 16 vCPUs (Intel Xeon).", "Our DFT code, HSE06 single point with band edges, on the relaxed atoms, for the step to the valence-band top (4 atoms, 240 k-points): 60 s on 16 vCPUs (Intel Xeon).", "Our DFT code, HSE06 single point with band edges for the step to the valence-band top (4 atoms, 240 k-points): 45 s on 16 vCPUs (Intel Xeon).", "Its runs, timed or not, include those on the perfect crystal, and the semilocal search for the defect's structures."]}}